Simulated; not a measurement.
{"material": "amorphous SiO₂/largely crystalline HfO₂ with an oxide layer of 50% Ge and 50% Zr", "family": "dipole layers between amorphous silica and largely crystalline hafnia", "design": {"dopant": "Ge", "codopant": "Zr", "share": 50}, "added_cations_1e14_per_cm2": {"Ge": 3.63, "Zr": 3.63}, "method": "Learned potentials made this structure. NEP89 quenched the two films, and PET-MAD relaxed them, and then, with every mass set to 25 u, melted the middle of the stack at 5000 K, held it at 3200 K for 4.5 ps, cooled it to 1400 K in 9 ps and then to 100 K, and relaxed it. r²SCAN at 500 eV (PAW, Γ point, dipole correction) then relaxed it for up to 12 steps, towards 0.12 eV/Å. Atoms tagged 0 stayed where the potentials put them, and those tagged 2 moved as one body. The undoped stacks' and crystalline oxides' values were calculated beforehand in the DFT code, with the same PAW files. A threshold shift is the vacuum step of a blank, which is the same stack with a layer of HfO₂, less this stack's.", "check_against_measurements": "This method missed its check: for six elements, differences between mean shifts were 0.32 V off, where 0.25 was allowed and predicting no change gives 0.44. That supports a large change's direction, and not its size. The other quantities are unchecked. No measured shift was compared for Ge. No measured shift was compared for Zr.", "limits": "There is no silicon channel, gate metal or fixed charge, and the layer was put at the interface by hand. The potentials have no explicit long-range electrostatics. PET-MAD's energies favour large dipoles more than r²SCAN's do, so it probably exaggerates differences between layers. The slab's free faces can set its gap. The melt's height is fixed by an assumed volume for each oxide, which the added thickness mostly repeats.", "note": "This is one small glass. Its step scatters from glass to glass by 0.6 to 1.2 V, depending on the layer, so only the mean of many is a prediction. A state's shares are as the DFT code divides it among the atoms, and another division would give other shares.", "zero_of_the_shifts": "The blank only adds HfO₂ to HfO₂, which should shift nothing, yet its vacuum step lies 0.26 ± 0.05 V from that of the stack with no layer, for an unknown cause. So the zero of these shifts is unsure by about that much, and those from the blank were mostly more negative than the measured ones. This layer's mean shift is negative from the blank and positive from the stack with no layer, so the calculation doesn't show which way it moves a threshold.", "threshold_shift_of_all_cells_V": {"mean": -0.046, "standard_error": 0.062, "cells": 127, "mean_from_the_stack_with_no_layer": 0.218}, "r2SCAN": {"vacuum_step_hafnia_less_silica_eV": -1.963, "slab_gap_eV": 4.151, "highest_filled_state_shares": {"O": 0.95, "Si": 0.0, "Hf": 0.04, "Ge": 0.0, "Zr": 0.01}, "lowest_empty_state_shares": {"O": 0.4, "Si": 0.0, "Hf": 0.56, "Ge": 0.01, "Zr": 0.04}, "threshold_shift_V": -0.036, "largest_force_left_eV_per_angstrom": 0.071, "dopants": {"Ge": {"effective_coordination_number": 3.94, "oxygen_bond_angstrom": 1.752, "share_of_its_oxygens_on_Si": 0.14, "share_of_its_oxygens_on_Hf": 0.57}, "Zr": {"effective_coordination_number": 5.44, "oxygen_bond_angstrom": 2.078, "share_of_its_oxygens_on_Si": 0.05, "share_of_its_oxygens_on_Hf": 0.82}}, "Si_O_Si_bridges": 46, "oxygens_on_one_Si": 4, "O_O_bonds": 0}, "HSE06_on_that_structure": {"vacuum_step_hafnia_less_silica_eV": -2.075, "slab_gap_eV": 5.248}, "structure_from_the_learned_potentials": {"cell_angstrom": [10.5, 10.5, 29.0], "elements": "O O O O Si O O Si O O O Si O O Si O O Si O O O O O O O O O O Si O Si O Si O O Si O Si O O O O Si O Si O O Si O O Si Si Si O O Si O O O O O Si Si O Si Si O Si Si Si O O O O O O O O O O O Hf Hf O Hf Hf O O O O O O O O O O O O O Hf O Hf O Hf O O O Hf O O O O Hf O O O O O Hf O Hf O Hf Hf Hf Hf Hf Hf Hf Hf O O O Hf Hf O O Hf O O O Hf O Hf O Ge Zr O O O O O O Zr O O Zr O O O Ge O Ge O O Ge O Zr", "tags": "101111010100111100110011010010011000100010010101010101110000000101001001112111112221212111222121222222121211122211112212112111112122122222221112111111111111111111111111", "positions_angstrom": [[0.996, 1.814, 9.859], [8.316, 8.392, 5.363], [4.404, 4.258, 11.637], [1.7, 10.356, 12.485], [0.685, 3.198, 10.559], [8.889, 4.832, 12.449], [6.318, 6.711, 5.185], [3.755, 3.66, 10.261], [1.421, 1.264, 5.438], [6.382, 0.816, 10.244], [6.534, 1.057, 5.863], [5.37, 5.598, 5.876], [4.267, 9.744, 10.21], [4.278, 4.811, 9.231], [8.707, 8.874, 11.362], [0.166, 2.982, 12.076], [9.181, 1.003, 5.505], [1.27, 0.757, 8.735], [8.088, 10.216, 12.006], [8.082, 2.357, 11.617], [0.269, 9.429, 5.639], [5.67, 9.144, 5.671], [5.907, 0.341, 16.075], [3.401, 7.494, 8.954], [2.613, 5.385, 7.479], [6.57, 5.588, 11.814], [7.86, 4.992, 8.041], [8.038, 2.604, 7.221], [4.976, 5.767, 11.983], [3.978, 0.631, 5.639], [2.709, 4.539, 6.095], [8.777, 6.012, 10.093], [3.724, 8.2, 10.388], [3.137, 3.019, 6.392], [5.168, 0.045, 7.937], [8.206, 8.943, 8.263], [1.375, 9.925, 9.652], [0.126, 0.5, 6.022], [1.202, 4.577, 5.503], [2.591, 0.856, 7.808], [2.138, 3.916, 10.447], [9.595, 8.329, 7.685], [6.825, 8.054, 5.946], [3.624, 8.752, 14.396], [2.78, 1.459, 6.308], [4.17, 2.086, 9.821], [8.992, 4.563, 5.701], [8.122, 5.979, 11.6], [10.44, 6.802, 5.711], [6.106, 1.124, 12.886], [10.389, 5.257, 6.184], [1.298, 9.436, 11.221], [3.793, 6.082, 8.32], [10.302, 8.892, 11.43], [9.88, 3.77, 9.783], [7.157, 1.013, 11.67], [3.939, 5.173, 5.207], [8.042, 10.459, 7.698], [7.034, 8.044, 7.575], [0.086, 0.824, 7.634], [4.993, 6.322, 7.277], [9.786, 8.22, 6.069], [7.77, 4.099, 6.691], [8.146, 8.865, 9.842], [9.235, 4.966, 8.91], [4.945, 0.583, 9.512], [6.305, 4.276, 6.033], [5.329, 0.082, 6.314], [9.116, 3.227, 12.541], [7.97, 1.132, 6.586], [10.423, 5.112, 7.818], [2.363, 8.204, 11.25], [8.264, 7.513, 12.127], [7.464, 8.991, 18.636], [5.771, 7.054, 23.761], [1.842, 5.304, 17.926], [4.642, 3.601, 20.183], [9.841, 7.159, 20.14], [4.233, 1.75, 18.462], [10.16, 8.429, 17.969], [8.534, 1.802, 21.999], [1.814, 8.799, 23.388], [4.4, 0.05, 22.288], [10.425, 6.517, 15.952], [9.648, 3.552, 22.288], [8.493, 7.13, 18.446], [5.812, 5.297, 21.805], [8.875, 2.723, 14.054], [8.848, 0.375, 15.751], [7.128, 6.896, 19.947], [8.213, 7.048, 23.814], [2.962, 0.05, 23.812], [3.285, 5.3, 22.0], [1.679, 2.335, 17.876], [0.521, 7.052, 23.76], [9.618, 5.339, 18.373], [5.771, 3.55, 23.763], [0.564, 8.798, 21.803], [2.962, 3.55, 23.816], [1.813, 5.3, 23.387], [8.213, 0.049, 23.812], [7.066, 8.799, 23.389], [1.91, 3.646, 20.029], [1.814, 1.798, 23.388], [1.866, 6.97, 19.887], [0.562, 5.3, 21.801], [10.085, 0.1, 20.081], [3.442, 10.366, 18.181], [4.574, 7.024, 20.137], [3.285, 1.801, 21.999], [8.536, 8.799, 21.999], [8.533, 5.301, 21.998], [2.161, 10.155, 14.424], [4.653, 8.678, 18.124], [7.267, 3.625, 20.113], [2.143, 8.725, 18.111], [8.212, 3.551, 23.815], [5.812, 1.792, 21.806], [3.314, 3.566, 18.566], [0.561, 1.791, 21.804], [5.885, 8.617, 19.755], [2.722, 0.311, 16.412], [7.064, 1.798, 23.39], [6.023, 5.185, 19.674], [7.512, 10.278, 17.03], [0.626, 5.296, 19.7], [0.794, 1.785, 19.721], [5.626, 4.673, 16.467], [4.399, 3.551, 22.292], [5.974, 1.941, 19.579], [2.962, 7.049, 23.813], [5.813, 8.798, 21.805], [9.387, 2.844, 16.8], [9.65, 0.051, 22.286], [7.065, 5.3, 23.39], [3.285, 8.8, 21.998], [0.522, 3.552, 23.757], [4.4, 7.052, 22.289], [5.772, 0.051, 23.761], [0.521, 0.05, 23.76], [9.878, 3.334, 19.935], [0.749, 8.872, 19.641], [4.481, 5.336, 18.245], [9.65, 7.05, 22.286], [5.075, 0.0, 20.059], [1.38, 5.601, 16.179], [2.263, 2.403, 15.862], [0.637, 9.074, 15.109], [4.705, 7.123, 11.099], [2.091, 0.148, 19.69], [3.431, 1.525, 14.35], [5.419, 6.586, 15.799], [0.747, 1.404, 14.906], [5.416, 1.638, 14.624], [7.23, 5.52, 17.796], [6.222, 3.363, 17.946], [8.396, 3.631, 18.325], [6.089, 3.436, 15.015], [8.325, 8.261, 16.364], [3.795, 3.628, 16.482], [9.62, 1.873, 15.361], [4.29, 6.066, 13.431], [4.102, 7.136, 14.809], [1.289, 4.129, 15.332], [2.8, 6.67, 16.013], [10.076, 8.248, 16.157], [7.522, 1.226, 18.485], [3.258, 7.068, 18.425]]}, "structure_after_r2SCAN": {"cell_angstrom": [10.5, 10.5, 29.0], "elements": "O O O O Si O O Si O O O Si O O Si O O Si O O O O O O O O O O Si O Si O Si O O Si O Si O O O O Si O Si O O Si O O Si Si Si O O Si O O O O O Si Si O Si Si O Si Si Si O O O O O O O O O O O Hf Hf O Hf Hf O O O O O O O O O O O O O Hf O Hf O Hf O O O Hf O O O O Hf O O O O O Hf O Hf O Hf Hf Hf Hf Hf Hf Hf Hf O O O Hf Hf O O Hf O O O Hf O Hf O Ge Zr O O O O O O Zr O O Zr O O O Ge O Ge O O Ge O Zr", "tags": "101111010100111100110011010010011000100010010101010101110000000101001001112111112221212111222121222222121211122211112212112111112122122222221112111111111111111111111111", "positions_angstrom": [[0.99, 1.791, 9.878], [8.316, 8.392, 5.363], [4.431, 4.284, 11.622], [1.826, 10.509, 12.307], [0.725, 3.205, 10.534], [8.898, 4.841, 12.446], [6.318, 6.711, 5.185], [3.795, 3.663, 10.245], [1.421, 1.264, 5.438], [6.435, 0.809, 10.17], [6.534, 1.057, 5.863], [5.37, 5.598, 5.876], [4.287, 9.761, 10.204], [4.309, 4.818, 9.221], [8.748, 8.902, 11.364], [0.219, 3.038, 12.059], [9.181, 1.003, 5.505], [1.27, 0.757, 8.735], [8.105, 10.248, 11.988], [8.166, 2.383, 11.464], [0.269, 9.429, 5.639], [5.67, 9.144, 5.671], [6.205, 0.698, 15.864], [3.388, 7.495, 8.948], [2.613, 5.385, 7.479], [6.605, 5.614, 11.757], [7.86, 4.992, 8.041], [8.038, 2.604, 7.221], [5.016, 5.797, 11.928], [3.978, 0.631, 5.639], [2.709, 4.539, 6.095], [8.808, 6.024, 10.087], [3.737, 8.219, 10.365], [3.137, 3.019, 6.392], [5.168, 0.045, 7.937], [8.206, 8.943, 8.263], [1.369, 9.892, 9.594], [0.126, 0.5, 6.022], [1.202, 4.577, 5.503], [2.591, 0.856, 7.808], [2.179, 3.904, 10.404], [9.595, 8.329, 7.685], [6.825, 8.054, 5.946], [3.862, 8.995, 14.133], [2.78, 1.459, 6.308], [4.214, 2.095, 9.814], [8.992, 4.563, 5.701], [8.158, 6.004, 11.589], [10.44, 6.802, 5.711], [6.166, 1.278, 12.76], [10.389, 5.257, 6.184], [1.337, 9.474, 11.176], [3.793, 6.082, 8.32], [10.342, 8.964, 11.483], [9.914, 3.781, 9.777], [7.224, 1.055, 11.572], [3.939, 5.173, 5.207], [8.042, 10.459, 7.698], [7.034, 8.044, 7.575], [0.086, 0.824, 7.634], [4.993, 6.322, 7.277], [9.786, 8.22, 6.069], [7.77, 4.099, 6.691], [8.196, 8.868, 9.845], [9.235, 4.966, 8.91], [4.969, 0.59, 9.496], [6.305, 4.276, 6.033], [5.329, 0.082, 6.314], [9.149, 3.239, 12.452], [7.97, 1.132, 6.586], [10.423, 5.112, 7.818], [2.384, 8.228, 11.247], [8.313, 7.533, 12.126], [7.73, 9.284, 18.456], [6.015, 7.339, 23.491], [2.057, 5.565, 17.664], [4.872, 3.897, 19.912], [10.082, 7.444, 19.874], [4.468, 2.046, 18.214], [10.403, 8.722, 17.717], [8.777, 2.087, 21.729], [2.057, 9.084, 23.118], [4.644, 0.335, 22.018], [10.632, 6.823, 15.723], [9.891, 3.837, 22.018], [8.728, 7.401, 18.179], [6.056, 5.582, 21.535], [8.88, 2.607, 13.922], [9.31, 0.482, 15.808], [7.358, 7.172, 19.674], [8.457, 7.333, 23.544], [3.205, 0.335, 23.542], [3.528, 5.586, 21.73], [1.904, 2.62, 17.6], [0.764, 7.337, 23.49], [9.846, 5.617, 18.119], [6.015, 3.835, 23.493], [0.807, 9.083, 21.532], [3.205, 3.835, 23.545], [2.057, 5.585, 23.117], [8.456, 0.334, 23.542], [7.309, 9.084, 23.119], [2.148, 3.918, 19.769], [2.058, 2.083, 23.118], [2.104, 7.24, 19.613], [0.806, 5.586, 21.531], [10.319, 0.383, 19.816], [3.697, 10.655, 17.94], [4.805, 7.299, 19.868], [3.528, 2.086, 21.729], [8.779, 9.084, 21.728], [8.777, 5.586, 21.728], [2.414, 10.412, 14.21], [4.909, 8.957, 17.85], [7.495, 3.92, 19.852], [2.398, 9.03, 17.882], [8.456, 3.836, 23.545], [6.055, 2.077, 21.536], [3.542, 3.846, 18.298], [0.805, 2.076, 21.534], [6.113, 8.89, 19.495], [3.0, 0.602, 16.172], [7.308, 2.083, 23.12], [6.246, 5.475, 19.403], [7.747, 10.53, 16.86], [0.859, 5.573, 19.432], [1.019, 2.068, 19.444], [5.871, 4.975, 16.195], [4.642, 3.836, 22.022], [6.202, 2.232, 19.319], [3.205, 7.334, 23.543], [6.056, 9.083, 21.535], [9.632, 3.105, 16.568], [9.894, 0.336, 22.016], [7.308, 5.585, 23.12], [3.528, 9.085, 21.728], [0.765, 3.837, 23.487], [4.643, 7.337, 22.019], [6.015, 0.336, 23.491], [0.764, 0.335, 23.49], [10.109, 3.625, 19.684], [0.989, 9.163, 19.38], [4.705, 5.612, 17.964], [9.894, 7.336, 22.016], [5.303, 0.28, 19.788], [1.582, 5.909, 15.932], [2.476, 2.713, 15.587], [0.907, 9.323, 14.891], [4.744, 7.151, 11.049], [2.325, 0.46, 19.432], [3.609, 1.802, 14.1], [5.649, 6.91, 15.579], [0.974, 1.667, 14.673], [5.591, 1.987, 14.458], [7.46, 5.798, 17.528], [6.468, 3.644, 17.672], [8.621, 3.919, 18.078], [6.337, 3.79, 14.716], [8.524, 8.479, 16.162], [4.072, 3.856, 16.2], [9.862, 2.019, 15.222], [4.349, 6.14, 13.376], [4.3, 7.392, 14.607], [1.542, 4.452, 15.058], [3.012, 6.984, 15.832], [10.277, 8.565, 15.917], [7.755, 1.508, 18.267], [3.487, 7.355, 18.149]]}, "run_times": ["melt and quench of 2 cells with the learned potential PET-MAD, 64 runs (168 atoms): 2,109 to 6,136 s each on 4 vCPUs (AMD EPYC, Intel Xeon).", "r²SCAN relaxation, 128 runs (168 atoms): 109 to 1,569 s each on 16 vCPUs (AMD EPYC, Intel Xeon).", "HSE06 single point, 4 runs (168 atoms): 424 to 1,477 s each on 16 vCPUs (AMD EPYC, Intel Xeon)."]}